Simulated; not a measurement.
{"material": "P6₃/mmc Ru(0001) on Fd-3m ZrMo₂(111)", "family": "joints between two conductors", "design": {"substrate": "ZrMo2", "film": "Ru", "fit": 1}, "method": "One abrupt interface between two stoichiometric slabs in vacuum, at 0 K, with the film strained to the substrate. Indices are on the axes of each space group's standard setting. Each crystal was relaxed beforehand in r²SCAN+rVV10 in VASP. The learned potential PET-MAD ranked its faces and endings, and with D3 chose the arrangement, and but for magnetic metals and some other magnets set the film's thinning and inner displacements and each slab's far face, which DFT holds as they are. r²SCAN+rVV10 in our DFT code (PAW, 480 eV, dipole correction) relaxed up to 6 Å on each side of the interface, and the same atoms of each slab alone, for up to three pairs of endings. The values are those of the pair with the highest work of separation less the cost of its two cuts, which is the potential's less what the bare slabs gain in DFT.", "check_against_measurements": {"summary": "The works were compared with published values for 30 pairs. The 6 pairs of solid elements, whose values rest on estimated surface energies, were 0.27 J/m² off (root mean square), but the 24 of a metal on a carbide, nitride or boride, mostly measured as liquid drops and then raised by 28% (the median by which the solid metals' calculated surface energies exceed their liquids' measured surface tensions), were 1.3 J/m² too high on average, and their differences hardly beat predicting none (1.15 against 1.26 J/m²). The work functions of 41 faces, nearly all of elements, were 0.31 eV off, and 0.11 eV too low on average. Works between other compounds, and the distance, are unchecked. About a fifth of the library was added after this comparison: most of its magnets, ordered alloys and semimetals, every crystal of over 24 atoms, and those with Pr, Nd or a noble gas.", "properties": {"work of separation": {"bar": "missed, with an error in a change of 1.18 J/m², against a bar of 0.45 and 1.44 for predicting no change", "least_change_taken_as_resolved": "1.45 J/m²"}, "contact potential": {"bar": "missed, with an error in a change of 0.41 eV, against a bar of 0.30 and 0.82 for predicting no change", "least_change_taken_as_resolved": "0.45 eV"}}}, "warnings": ["Nothing tests how far the two crystals would react in time, or whether this interface could be grown. Other faces, endings or oxygen contents can give very different values."], "substrate": {"formula": "ZrMo2", "space_group": "Fd-3m", "lattice_lengths_A": [7.587, 7.587, 7.587], "face": "(111)", "cells_in_the_ending": 1, "outer_planes_before_relaxing": "Mo₃, Zr at 1.6 Å, Mo at 2.2 Å, Zr at 2.7 Å", "on_the_relaxed_bare_face": "each element's outermost atom lies at a depth of 0.0 Å for Mo and 1.5 Å for Zr", "bare_work_function_eV": 4.73}, "film": {"formula": "Ru", "space_group": "P6_3/mmc", "lattice_lengths_A": [2.699, 2.699, 4.267], "face": "(0001)", "cells_in_the_ending": 1, "outer_planes_before_relaxing": "Ru, Ru at 2.1 Å", "note": "The lattice lengths are the unstrained crystal's, and the bare levels the strained film's.", "bare_work_function_eV": 5.16}, "fit": "4 cells of Ru(0001) on 1 of ZrMo₂(111), with [2-1-10] along [10-1], in 24.9 Å² and 42 atoms; the film is strained by −0.6% and −0.6% in the plane and +0.4% along its normal", "values": {"work_of_separation_J_per_m2": 5.54, "shortest_distance_across_A": 2.64, "contact_potential_eV": 0.43}, "standard_errors": {}, "definitions": {"work_of_separation_J_per_m2": "The energy to part the interface into two relaxed slabs, with the film still strained.", "shortest_distance_across_A": "The shortest distance between an atom of the substrate and one of the film.", "contact_potential_eV": "The film's work function less the substrate's, on the bare faces that join."}, "search": ["the learned potential PET-MAD, with D3's dispersion, relaxed 48 placings of 3 pairs of endings, and has a work of separation of 5.97 J/m² for this one", "ZrMo₂ ends, before relaxing and in one cell of its face, in Mo₃, Zr at 1.6 Å, Mo at 2.2 Å, Zr at 2.7 Å", "Ru ends, before relaxing and in one cell of its face, in Ru, Ru at 2.1 Å"], "other_endings": ["in the same DFT with ZrMo₂ ending in Zr, Mo at 0.5 Å, Zr at 1.1 Å, Mo₃ at 2.7 Å, which ranks 0.49 J/m² behind: contact potential +1.70 eV and work of separation 5.09 J/m², with a bare work function of 3.46 eV for ZrMo₂ and Ru–Zr nearest across (its joined cell's furthest atom, of Ru, moved 0.31 Å)"], "bonding": "shortest distance across 2.64 Å (Ru–Mo, the film's atom first); contacts within 1.17 times their covalent radii and 0.7 Å of both atoms' shortest: Ru–Mo 36.1 per nm² at 2.64–2.74 Å", "structure": {"cell_A": [[5.365, 0.0, 0.0], [-2.682, 4.646, 0.0], [0.0, 0.0, 38.4]], "symbols": "Zr Mo Zr Mo Mo Mo Zr Mo Zr Mo Mo Mo Zr Mo Zr Mo Mo Mo Ru Ru Ru Ru Ru Ru Ru Ru Ru Ru Ru Ru Ru Ru Ru Ru Ru Ru Ru Ru Ru Ru Ru Ru", "substrate_atoms": 18, "positions_from_the_learned_potential_A": [[2.69, 1.56, 7.23], [-2.68, 4.65, 7.7], [0.01, 3.1, 8.17], [4.03, 0.78, 9.77], [1.35, 0.78, 9.77], [2.69, 3.09, 9.77], [0.0, 3.1, 11.4], [2.68, 1.55, 11.93], [0.0, -0.0, 12.48], [1.34, 2.32, 14.12], [4.02, 2.32, 14.12], [2.68, 0.0, 14.12], [2.68, 4.65, 15.7], [-0.0, 3.1, 16.25], [2.68, 1.55, 16.87], [-1.38, 3.89, 18.39], [1.37, 3.88, 18.4], [-0.0, 1.51, 18.4], [-1.34, 3.88, 31.17], [2.68, 3.11, 29.11], [-1.35, 3.88, 26.96], [2.68, 3.11, 24.84], [-1.36, 3.88, 22.69], [2.68, 3.07, 20.57], [1.34, 3.88, 31.17], [-0.0, 3.11, 29.11], [1.34, 3.88, 26.96], [-0.01, 3.1, 24.81], [1.34, 3.89, 22.69], [-0.01, 3.1, 20.57], [-0.0, 1.55, 31.17], [4.02, 0.78, 29.11], [-0.0, 1.56, 26.96], [4.02, 0.78, 24.84], [-0.01, 1.54, 22.69], [3.98, 0.8, 20.57], [2.68, 1.55, 31.17], [1.34, 0.78, 29.11], [2.68, 1.56, 26.96], [1.33, 0.78, 24.83], [2.67, 1.56, 22.73], [1.36, 0.8, 20.57]], "relaxed_positions_A": [[2.69, 1.56, 7.23], [-2.68, 4.65, 7.7], [0.01, 3.1, 8.17], [4.03, 0.78, 9.77], [1.35, 0.78, 9.77], [2.69, 3.09, 9.77], [0.0, 3.1, 11.4], [2.68, 1.55, 11.93], [0.0, 0.0, 12.48], [1.35, 2.32, 14.12], [4.02, 2.32, 14.13], [2.68, 0.01, 14.13], [2.68, 4.65, 15.74], [0.0, 3.1, 16.27], [2.68, 1.55, 16.92], [-1.38, 3.89, 18.44], [1.38, 3.88, 18.44], [0.01, 1.51, 18.44], [-1.36, 3.88, 31.21], [2.67, 3.11, 29.15], [-1.36, 3.88, 27.0], [2.66, 3.11, 24.87], [-1.38, 3.89, 22.73], [2.66, 3.09, 20.6], [1.33, 3.88, 31.21], [-0.02, 3.11, 29.15], [1.32, 3.88, 27.0], [-0.02, 3.11, 24.84], [1.34, 3.9, 22.73], [-0.02, 3.11, 20.67], [-0.01, 1.56, 31.21], [4.01, 0.79, 29.15], [-0.02, 1.56, 27.0], [4.0, 0.79, 24.87], [-0.02, 1.54, 22.72], [3.97, 0.81, 20.58], [2.67, 1.56, 31.21], [1.33, 0.79, 29.15], [2.67, 1.56, 27.0], [1.32, 0.79, 24.87], [2.66, 1.56, 22.75], [1.34, 0.8, 20.6]], "largest_force_eV_per_A": 0.018}, "run_times": ["structure search with the learned potential PET-MAD and D3 (42 atoms): 154 s on 16 vCPUs (AMD EPYC).", "r²SCAN+rVV10 relaxation of a slab in our DFT code, 5 runs (18 to 42 atoms): 50 to 128 s each on 16 vCPUs (AMD EPYC).", "r²SCAN+rVV10 single point of a slab in our DFT code, 5 runs (18 to 42 atoms): 23 to 121 s each on 16 vCPUs (AMD EPYC, Intel Xeon)."]}